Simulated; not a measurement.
{"formula": "NaBa4Sb3O12", "space_group": "Im-3m", "property": "the electronic and static permittivities, Born charges and optical vibrations at Γ", "method": {"name": "the dielectric response, starting from the crystal as relaxed in HSEsol", "program": "our DFT code", "run_in": "HSEsol", "as_run": ["Our DFT code calculated the response to a field and the vibrations at Γ by perturbation theory in HSEsol, for the relaxed crystal. The force constants come from a coarser k-mesh than usual, and are corrected by the change that r²SCAN shows between the two."], "by_quantity": ["birefringence: HSEsol, of the electrons alone, at long wavelengths; in size", "refractive index: HSEsol, of the electrons alone, at long wavelengths"], "in_general": "Perturbation theory gives the electronic permittivity and, except in most magnets, the Born charges. Where it can't take the ground state's functional, another stands in. Harmonic vibrations give the ions' part. Against measurements, r²SCAN's electronic permittivity was typically 5% off (HSE06's 2%), at worst 31% high or 66% low, and the top frequency 3%. Across 120 crystals, r²SCAN's static permittivity was typically 4% off below 20, and 21% above. Our DFT code gives the electrons' response and force constants. A repeat uses VASP. Our own scripts take slopes where runs give only forces or Berry phases, impose symmetry and sum rules, find the modes, and apply Gonze and Lee's formulas."}, "notes": ["Our DFT code calculated the response to a field and the vibrations at Γ by perturbation theory in HSEsol, for the relaxed crystal. The force constants come from a coarser k-mesh than usual, and are corrected by the change that r²SCAN shows between the two."], "values": {"electronic_permittivity": 3.82, "static_permittivity": 23.3, "refractive_index": 1.955, "birefringence": 0, "lowest_optical_vibration_at_Γ_in_cm⁻¹": 62, "highest_vibration_at_Γ_without_the_longitudinal_shift_in_cm⁻¹": 786, "highest_vibration_at_Γ_with_the_longitudinal_shift_in_cm⁻¹": 810}, "structure": {"cell": {"a": 8.208}, "sites": [["Na", "2a", 0, 0, 0], ["Ba", "8c", 0.25, 0.25, 0.25], ["Sb", "6b", 0, 0.5, 0.5], ["O", "12d", 0.25, 0, 0.5], ["O", "12e", 0.2722, 0, 0]], "relaxed_in": "HSEsol", "starting_structure": "a measured one from the Crystallography Open Database"}, "notes_on_the_results": {"notes": ["Electronic permittivity ε∞, with the ions held: 3.82. Well below the gap and above the vibrations, the mean gives a refractive index of 1.955.", "Born charges in e, as means over directions: Na +1.21, Ba +2.76 (principal values +2.37, +2.95 and +2.95), Sb +4.89 (principal values +3.48, +5.59 and +5.59), O1 −2.47 (principal values −3.89, −1.76 and −1.76), O2 −2.01.", "Static permittivity, with the ions free and the cell held: 23.3. Of the 19.5 that the ions add to the mean, 7.79 comes from the vibration at 215 cm⁻¹ (kinetic energy 75% O and 24% Sb), 4.61 from that at 131 cm⁻¹ (57% Ba, 26% Sb and 16% O) and 3.07 from that at 94 cm⁻¹ (86% Ba). The polar vibrations' mean frequency, weighted by what each adds and taken over inverse squares, is 150 cm⁻¹.", "Optical vibrations at Γ, without the longitudinal shift, run from 62 to 786 cm⁻¹, and number 57. The lowest one's kinetic energy is 100% Ba, and the highest one's 84% O and 16% Sb. With the field that a long polar wave brings, the highest frequency in any direction is 810 cm⁻¹."]}, "run_times": {"this_calculation": ["Our DFT code, HSEsol DFPT Γ-point phonons with their ground state (20 atoms, 3×3×3 k-mesh): 6.2 min on 32 vCPUs (AMD EPYC).", "Our DFT code, r²SCAN DFPT Γ-point phonons with their ground state, 2 runs (20 atoms): 69 s (3×3×3 k-mesh) and 4.1 min (4×4×4 k-mesh) on 16 vCPUs (AMD EPYC).", "Our DFT code, HSEsol single point (20 atoms, 3×3×3 k-mesh): 26 s on 16 vCPUs (Intel Xeon).", "Our DFT code, HSEsol DFPT permittivity and Born charges with their ground state (20 atoms, 3×3×3 k-mesh): 46 s on 32 vCPUs (AMD EPYC).", "Together these used 5.3 vCPU-hours."]}}